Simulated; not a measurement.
{"formula": "TiRh3", "space_group": "Pm-3m", "property": "the elastic constants, and the bulk, shear and Young's moduli, in a hybrid", "method": {"name": "small strains in a hybrid, starting from the crystal as relaxed in PBE0", "program": "dft", "run_in": "PBE0", "as_run": ["The DFT code strained the relaxed crystal in PBE0. Its stresses are corrected for a coarse k-mesh by runs of r²SCAN. r²SCAN has next to no gap there, so that correction is rough. With unscreened exchange a metal's shear constants may be further off."], "in_general": "The crystal is strained slightly along each independent direction, in the hybrid that relaxed it and its own magnetic order. Each cell's atoms are relaxed on a coarse k-mesh, and r²SCAN's change of stress on a fine one corrects for that, except in a magnetic or correlated insulator, or where a strain nearly closes r²SCAN's gap. The moduli are Hill's means at 0 K. The DFT code relaxes the crystal and each strained cell's atoms, and gives the stresses. Our own scripts combine them and fit the constants.", "caveats": ["Those differ slightly, which adds to the error of any difference between the runs, and can by itself fail a check."]}, "caution": "Some of these results are doubtful; see the notes after them.", "values": {"bulk_modulus_in_GPa": 266, "shear_modulus_in_GPa": 163, "Young's_modulus_in_GPa": 405}, "structure": {"cell": {"a": 3.803}, "sites": [["Ti", "1a", 0, 0, 0], ["Rh", "3c", 0, 0.5, 0.5]], "relaxed_in": "PBE0", "starting_structure": "a measured one from the Crystallography Open Database"}, "notes_on_the_results": {"notes": ["The DFT code strained the relaxed crystal in PBE0. Its stresses are corrected for a coarse k-mesh by runs of r²SCAN. r²SCAN has next to no gap there, so that correction is rough. With unscreened exchange a metal's shear constants may be further off.", "Elastic constants in GPa (atoms relaxed under strains of about 2%): C₁₁ = 423, C₁₂ = 187, C₄₄ = 202.", "A polycrystal, by Hill's mean: bulk modulus 266 GPa, shear modulus 163 GPa, Young's modulus 405 GPa, Poisson's ratio 0.25.", "With 686 k-points on the coarse mesh in place of 500, the bulk and shear moduli are 266 and 159 GPa, and single strains' stiffnesses move by up to 4%.", "Held at the hybrid's lattice and not its own, and with its atoms relaxed, r²SCAN gives a bulk modulus of 270 GPa and a shear modulus of 146 GPa."], "on_the_method": {"caveats": ["With 686 k-points on the coarse mesh in place of 500, the bulk and shear moduli are 266 and 159 GPa, and single strains' stiffnesses move by up to 4%."]}}, "run_times": {"this_calculation": ["r²SCAN relaxation in a fixed cell for the elastic constants, 3 runs (4 atoms, 19×19×19 k-mesh, 1 step): 6 to 19 s each on 16 vCPUs (AMD EPYC), summing to 39 s.", "PBE0 relaxation in a fixed cell for the elastic constants, 2 runs (4 atoms, 500 k-points, 1 step): 39 to 53 s each on 16 vCPUs (AMD EPYC).", "r²SCAN single point for the elastic constants, 4 runs (4 atoms): from 5 s (500 k-points) to 7 s (686 k-points) on 4 vCPUs (Intel Xeon), summing to 24 s.", "r²SCAN single point for the elastic constants, 2 runs (4 atoms, 19×19×19 k-mesh): 7 to 28 s each on 16 vCPUs.", "PBE0 single point for the elastic constants, 2 runs (4 atoms, 686 k-points): 42 to 45 s each on 16 vCPUs (AMD EPYC).", "Together these used 69 vCPU-minutes."]}}